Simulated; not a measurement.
{"formula": "TiS2", "space_group": "Fd-3m", "property": "phonon-limited electrical resistivity", "method": {"name": "An attempt at harmonic phonons and their coupling to the electrons by linear response in r²SCAN, without spin–orbit coupling", "program": "dft", "known_error": "In our tests, several metals that have been made had an imaginary phonon in PBEsol, and of the 48 that didn't, three had one in r²SCAN."}, "notes": ["The remaining notes are on the crystal's structure and ground state.", "A real form can lie above another if it is made at high pressure or temperature. DFT can also misrank two forms, as r²SCAN puts rutile above anatase, and hcp Co above bcc."], "caution": "The crystal's structure or ground state is in some doubt; see the notes after the results.", "structure": {"origin_choice": 2, "cell": {"a": 9.813}, "sites": [["Ti", "16c", 0, 0, 0], ["S", "32e", 0.2473, 0.2473, 0.2473]], "relaxed_in": "r²SCAN", "starting_structure": "a calculated one from the Materials Project"}, "values": {"resistivity_300K_microohm_cm": null}, "ground_state": {"method": "r²SCAN", "program": "dft", "energy_above_hull_meV_per_atom": 17, "magnetic_order": "none"}, "notes_on_the_results": {"notes": ["No value is given. In r²SCAN it has an imaginary harmonic phonon, of 10.4i meV at Γ. The crystal may distort, or be held by its atoms' own motion, or the functional may be wrong. Over the three modes of that frequency, Ti has 56% of the atoms' mean square displacement and S 44%. Of the mean square motion between Ti and its nearest neighbours (S), 39% is along the bonds and the rest across them. The run stops at the first phonon past about 2.5i meV, so any that it hadn't reached may be more strongly imaginary.", "The remaining notes are on the crystal's structure and ground state.", "The crystal lies 17 meV per atom above another structure of this formula, one from the Materials Project in space group P-3m1.", "The ground state's bands, in r²SCAN, touch or overlap only slightly, and that functional can close a real gap."]}, "run_times": {"this_property": ["r²SCAN single point, 2 runs (12 atoms): 6 s (4×4×4 k-mesh) and 7 s (7×7×7 k-mesh) on 4 vCPUs (AMD EPYC).", "r²SCAN relaxation (12 atoms, 6×6×6 k-mesh, 2 steps): 7 s on 4 vCPUs (AMD EPYC).", "r²SCAN DFPT electron–phonon coupling with its ground state, Boltzmann resistivity and Eliashberg equations, stopped early after an imaginary phonon (12 atoms, 4×4×4 k-mesh, 2×2×2 q-mesh): 75 s on 16 vCPUs (AMD EPYC).", "Together these used 21 vCPU-minutes."]}}